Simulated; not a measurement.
{"formula": "Sr2Pt4Ga3Ge", "space_group": "P-4m2", "property": "optical response and colour of a metal", "method": {"name": "r²SCAN", "program": "dft", "known_error": "In our tests on 21 metals, its reflectance near 633 nm missed the measured one by 4 percentage points in the median, but by 19 to 28 in copper, TiN and AuAl₂, and in an earlier test by 38 in VN."}, "notes": ["The spectrum is that of independent particles, without local fields or spin–orbit coupling. The free electrons' damping isn't calculated, but taken as 0.1 eV. The transitions between bands are smeared by 0.1 eV, and their lifetimes, which would smooth peaks and dips, are left out.", "A reflectance is a flat surface's at normal incidence, and the colour is that of its mirror reflection in daylight. They and ε are means over polarisations. The film is free-standing and has that mean ε, and the sunlight is AM1.5G. The sphere is far smaller than the wavelength, and a value for a range is a mean over photon energy.", "The lowest plasmon is taken as the first energy at which ε₁ rises through zero with an ε₂ under 2, or under 5 if that zero is sharp. The strongest peak of energy loss can lie far higher. Over 8 eV ε₁ often grazes zero, so the plasmon can be many eV wide, and another zero could have counted. Its energy hasn't been tested against measurement."], "structure": {"cell": {"a": 4.45, "c": 9.978}, "sites": [["Sr", "2g", 0, 0.5, 0.248], ["Pt", "1a", 0, 0, 0], ["Pt", "1b", 0.5, 0.5, 0], ["Pt", "2g", 0, 0.5, 0.6239], ["Ga", "1c", 0.5, 0.5, 0.5], ["Ga", "2g", 0, 0.5, 0.8767], ["Ge", "1d", 0, 0, 0.5]], "relaxed_in": "r²SCAN", "starting_structure": "a calculated one from the Alexandria database"}, "values": {"unscreened_plasma_energy_of_free_electrons_eV": 4.44, "least_unscreened_plasma_energy_over_polarisations_eV": 2.69, "polarisation_of_plasmon_and_onset": "across c", "lowest_plasmon_eV": 12.85, "interband_onset_eV": null, "reflectance_percent": {"450 nm": 54, "550 nm": 65, "633 nm": 64, "650 nm": 64}, "permittivity_at_633_nm": {"ε1": -9.7, "ε2": 17}, "interband_ε2": {"0.5 eV": 97, "0.75 eV": 46, "1 eV": 34, "1.25 eV": 33, "1.5 eV": 20, "2 eV": 16, "3 eV": 6.4, "5 eV": 5.1}, "plasmonic_quality_−ε1/ε2_at_633_nm": 0.58, "colour_CIELAB": {"L*": 84, "a*": -2, "b*": 9, "C*": 9}, "sunlight_absorbed_by_an_opaque_piece_percent": 34, "daylight_through_a_10_nm_film_percent": 32, "width_of_hyperbolic_range_eV": 0.0, "absorption_of_a_small_sphere_in_water_um2_per_um3": {"400 to 700 nm": 27, "700 to 1350 nm": 4.8}, "mean_interband_ε2_from_800_to_2500_nm": 40}, "ground_state": {"method": "r²SCAN", "program": "dft", "energy_above_hull_meV_per_atom": 4, "magnetic_order": "none"}, "notes_on_the_results": {"notes": ["The free electrons' plasma energy is 4.44 eV (5.1 across c and 2.7 along c). The plasmon is given for light polarised across c, where the crystal conducts best. That polarisation's ε₁ first rises through zero at 4.56 eV, but with an ε₂ of 4.4 that is too damped to count as a plasmon. With such a loss a zero counts only if its width is under a fifth of its energy, and this one's width is 3.94 eV. The lowest zero that is sharp, or has little loss, is the plasmon at 12.85 eV.", "Up to 8 eV, the mean ε₂ of the transitions between bands has a local peak of 6.5 at 6.1 eV. For light polarised across c, the ε₂ of the transitions between bands is already over 1 at 0.3 eV, the lowest energy that is looked at, so no onset is given. A clear window, in which it stays under 1 just above the plasmon, is looked for only where the plasmon lies under 5 eV.", "At 633 nm, depending on the polarisation, it reflects 63% across c and 67% along c, a contrast of 3 points by the unrounded values.", "Between 0.5 and 5 eV, a small sphere of it in water absorbs with its most prominent peak at 4.24 eV, where its cross-section for each volume is 68 μm² per μm³ and ε is −1.1 + 4.7i for the polarisation that absorbs most. The sphere's plasmon needs ε₁ near −3.5 and a small ε₂.", "From 7.12 eV to 8 eV, the highest that is looked at, ε₁ is negative for one polarisation and positive for another, and that is the widest of several such stretches. But to count as hyperbolic it has to be larger in size than ε₂ in both, and no such range is 0.05 eV wide. Within that stretch it comes nearest at 7.34 eV, where ε is 0.32 + 4.4i across c and −0.27 + 3.7i along c."]}, "run_times": {"this_property": ["r²SCAN single point with independent-particle optics (10 atoms, 294 k-points, 147-point k-mesh for the optics, 164 bands, k·p interpolation between the k-points): 2.2 min on 4 vCPUs (AMD EPYC)."]}}